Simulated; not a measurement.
{"formula": "Ba3Ir4Sn4", "space_group": "I-43m", "property": "Mössbauer parameters", "of": {"nucleus": "193Ir"}, "method": {"name": "r²SCAN", "program": "dft", "known_error": "These runs use's own PAW data, which differ from the ground state's."}, "notes": ["Spin–orbit coupling is left out, which can move the gradients at and beside Ir and Sn. In our tests it moved some heavy elements' by next to nothing, and Bi's in Bi₂Se₃ by over half."], "structure": {"cell": {"a": 8.247}, "sites": [["Ba", "6b", 0, 0.5, 0.5], ["Ir", "8c", 0.1222, 0.1222, 0.1222], ["Sn", "8c", 0.3069, 0.3069, 0.3069]], "relaxed_in": "r²SCAN", "starting_structure": "a calculated one, made by putting other elements into a structure from the Materials Project or the Crystallography Open Database and relaxing it with the learned potential PET-OMat"}, "values": {"sites": {"Ir": {"isomer_shift_mm_per_s": -0.68, "quadrupole_splitting_mm_per_s": -0.31, "Vzz_1e21_V_per_m2": -2.0, "asymmetry": 0, "Vzz_axis": "along ⟨111⟩ (towards a neighbouring Sn)"}}}, "ground_state": {"method": "r²SCAN", "program": "dft", "energy_above_hull_meV_per_atom": 0, "magnetic_order": "none"}, "notes_on_the_results": {"notes": ["The parameters are for atoms at rest. Velocities are for the γ ray of 73 keV. The splitting has the sign of eQVzz, for the ground level's tabulated quadrupole moment Q of +751 mb (Stone, IAEA, INDC(NDS)-0833, 2021).", "By Löwdin's projections in the DFT code, Ir's d orbitals hold 8.12 electrons, and dxy + dx²−y² − (dxz + dyz)/2 − dz² is +0.09, with z along the axis of Vzz. These counts move charge from anions to cations, so they compare only between sites with like neighbours, and to about 0.03 electron. A positive imbalance makes Vzz more positive, but uneven p orbitals, which aren't counted, often outweigh it.", "The isomer shift is against Ir metal, from the density at the nucleus by a straight line that is fitted to the measured shifts of 7 sites. So few sites make the known error itself unsure, and five of them are complex ions, which we calculated in salts of our own choice."]}, "run_times": {"this_property": ["r²SCAN single point with electric field gradients (11 atoms, 9×9×9 k-mesh): 20 s on 4 vCPUs (Intel Xeon).", "r²SCAN single point with electric field gradients on a coarser k-mesh as a check (11 atoms, 7×7×7 k-mesh): 10 s on 4 vCPUs (AMD EPYC).", "r²SCAN single point (11 atoms, 7×7×7 k-mesh): 26 s on 4 vCPUs (AMD EPYC).", "Together these used 3.7 vCPU-minutes."]}}